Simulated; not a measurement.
{"formula": "Y3Al3Ge2", "space_group": "Cmcm", "property": "electric field gradients and quadrupole couplings", "method": {"name": "r²SCAN", "program": "dft", "known_error": "In our tests on 74 crystals, 83 quadrupole couplings of various elements lay typically 10% from the measured ones, and within 25% four times in five, though small ones can be far off."}, "notes": ["The gradients are for atoms at rest. Vzz is the tensor's principal value of largest size. A coupling is the size of eQVzz/h, for the isotope's tabulated quadrupole moment Q (Stone, IAEA, INDC(NDS)-0833, 2021). A site's number counts its element's sites in the structure's order."], "caution": "Some of these results are doubtful; see the notes after them.", "structure": {"cell": {"a": 4.068, "b": 11.1, "c": 15.602}, "sites": [["Y", "4c", 0, 0.0816, 0.25], ["Y", "8f", 0, 0.3641, 0.0937], ["Al", "4c", 0, 0.8126, 0.25], ["Al", "8f", 0, 0.074, 0.0573], ["Ge", "8f", 0, 0.3386, 0.6213]], "relaxed_in": "r²SCAN", "starting_structure": "a guess, made by putting other elements into a known structure and scaling its cell"}, "values": {"sites": {"Y1": {"Vzz_1e21_V_per_m2": -2.75, "asymmetry": 0.59}, "Y2": {"Vzz_1e21_V_per_m2": 4.12, "asymmetry": 0.69}, "Al1": {"Vzz_1e21_V_per_m2": -0.97, "asymmetry": 0.73, "Vzz_axis": "along b", "isotope": "27Al", "quadrupole_coupling_size_MHz": 3.43, "highest_NQR_line_MHz": 0.95}, "Al2": {"Vzz_1e21_V_per_m2": -1.17, "asymmetry": 0.39, "Vzz_axis": "at 27° to its shortest bond (to Al)", "isotope": "27Al", "quadrupole_coupling_size_MHz": 4.15, "highest_NQR_line_MHz": 1.21}, "Ge": {"Vzz_1e21_V_per_m2": 5.2, "asymmetry": 0.24, "isotope": "73Ge", "quadrupole_coupling_size_MHz": 24.6, "highest_NQR_line_MHz": 4.09}}}, "ground_state": {"method": "r²SCAN", "program": "dft", "energy_above_hull_meV_per_atom": 85, "magnetic_order": "none"}, "notes_on_the_results": {"notes": ["By Löwdin's projections, Al1's p orbital along the axis of Vzz holds 0.78 electrons, and the two across it 0.74 each on average; Al2's p orbital along the axis of Vzz holds 0.80 electrons, and the two across it 0.76 each on average. These counts move charge from anions to cations, so they compare only between sites with like neighbours, and to about 0.03 electron. In our tests an imbalance of under 0.2 electron followed the gradient poorly.", "At Y1, Y2 and Ge, a coarser mesh of k-points may change the gradient by up to a quarter, or by 0.04 × 10²¹ V/m² where it is small."]}, "run_times": {"this_property": ["r²SCAN single point with electric field gradients, 2 runs (16 atoms): 10 s (288 k-points) and 18 s (576 k-points) on 16 vCPUs (AMD EPYC).", "r²SCAN single point (16 atoms, 288 k-points): 13 s on 16 vCPUs (AMD EPYC).", "Together these used 11 vCPU-minutes."]}}